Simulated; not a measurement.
{"formula": "Sr2PtSn2", "space_group": "C2/m", "property": "electric field gradients and quadrupole couplings", "method": {"name": "r²SCAN", "program": "dft", "known_error": "These runs use's own PAW data, which differ from the ground state's."}, "notes": ["The gradients are for atoms at rest. Vzz is the tensor's principal value of largest size. A coupling is the size of eQVzz/h, for the isotope's tabulated quadrupole moment Q (Stone, IAEA, INDC(NDS)-0833, 2021). A site's number counts its element's sites in the structure's order.", "Spin–orbit coupling is left out, which can move the gradients at and beside Pt and Sn. In our tests it moved some heavy elements' by next to nothing, and Bi's in Bi₂Se₃ by over half.", "We haven't compared a gradient at Pt with measurement, so the known error doesn't cover it."], "caution": "Some of these results are doubtful; see the notes after them.", "values": {"sites": {"Sr1": {"Vzz_1e21_V_per_m2": -2.82, "asymmetry": 0.66, "isotope": "87Sr", "quadrupole_coupling_size_MHz": 20.8, "highest_NQR_line_MHz": 3.33}, "Sr2": {"Vzz_1e21_V_per_m2": -1.64, "asymmetry": 0.32, "isotope": "87Sr", "quadrupole_coupling_size_MHz": 12.1, "highest_NQR_line_MHz": 2.0}, "Pt": {"Vzz_1e21_V_per_m2": 14.7, "asymmetry": 0.19, "Vzz_axis": "towards a neighbouring Sn"}, "Sn1": {"Vzz_1e21_V_per_m2": 16.6, "asymmetry": 0.61}, "Sn2": {"Vzz_1e21_V_per_m2": 13.5, "asymmetry": 0.24}}}, "structure": {"cell": {"a": 11.743, "b": 4.741, "c": 11.616, "beta": 117.38}, "sites": [["Sr", "4i", 0.0008, 0, 0.1684], ["Sr", "4i", 0.1886, 0, 0.6146], ["Pt", "4i", 0.2804, 0, 0.1581], ["Sn", "4i", 0.3325, 0, 0.9442], ["Sn", "4i", 0.4857, 0, 0.6205]], "relaxed_in": "r²SCAN", "starting_structure": "a calculated one from the Alexandria database"}, "ground_state": {"method": "r²SCAN", "program": "dft", "energy_above_hull_meV_per_atom": 20, "magnetic_order": "none"}, "notes_on_the_results": {"notes": ["By Löwdin's projections in the DFT code, Pt's d orbitals hold 9.08 electrons, and dxy + dx²−y² − (dxz + dyz)/2 − dz² is −0.04, with z along the axis of Vzz. These counts move charge from anions to cations, so they compare only between sites with like neighbours, and to about 0.03 electron. A positive imbalance makes Vzz more positive, but uneven p orbitals, which aren't counted, often outweigh it.", "The gradient at Pt is what is left of large parts that cancel.", "At Sr1, Sr2, Sn1 and Sn2, a coarser mesh of k-points may change the gradient by up to a quarter, or by 0.04 × 10²¹ V/m² where it is small."]}, "run_times": {"this_property": ["r²SCAN single point with electric field gradients (10 atoms, 1,512 k-points): 47 s on 16 vCPUs (Intel Xeon).", "r²SCAN single point with electric field gradients on a coarser k-mesh as a check (10 atoms, 800 k-points): 3.4 min on 4 vCPUs (Intel Xeon).", "r²SCAN single point (10 atoms, 384 k-points): 21 s on 16 vCPUs (AMD EPYC).", "Together these used 32 vCPU-minutes."]}}